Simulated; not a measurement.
{"formula": "BaV(PO4)2", "space_group": "P-1", "property": "orbital make-up of the electronic states", "method": {"name": "r²SCAN+U (U = 1 eV on V), with Löwdin's projections of the states", "program": "our DFT code", "known_error": "In our tests on eleven compounds of Cr to Ni, VASP's U, which acts on other orbitals than our DFT code's, gave the d states 1 to 9 points more of the valence edge, in one made the lowest empty state another band's, and moved the d states' centre up by up to 0.4 eV and the anion's p down by up to 0.6 in the five where those were compared, while another choice of orbitals often changes a share by 10 to 60% of itself."}, "notes": ["Our DFT code projects the states on free atoms' orbitals, made orthogonal by Löwdin's method, and our own script averages over energy, so counts and shares are approximate.", "A shell's centre is the mean energy of the middle 80% of its filled states, over all its element's atoms, and its marks are the means around their 10% and 90% points. Its count includes its share of the bonds, so a formally empty shell has one too.", "What a shell has below the lowest energy that is counted, as in the 2s bands of N, O and F, is left out, so its count can be short.", "Energies are from the valence-band top, and states are counted down to −12 eV, or −17 for Ba 5p. A shell may have gaps between its marks, so its centre is a mean and needn't be a level. Weight in a distant band can pull a mark far out, and the centre too.", "The U lowers the filled states of the shell that it acts on and raises the empty ones, so these figures depend on its size.", "The shares of the highest filled and the lowest empty state are means over any states that are degenerate with them. Those within 0.3 eV can differ, since a flatter band nearby can outweigh that state.", "The rest of the states lies in shells that aren't named, such as most elements' outer s, or in no orbital, as between the atoms. Most metals' empty p shells aren't projected on, so their neighbours' counts and shares take in part of that weight.", "The empty d shell of Ba is projected on for the shares, and not for the counts.", "The d shell of Ba is wide enough to take in part of the neighbours' states, so its weight in the filled states can be too high.", "These states are calculated without spin–orbit coupling, which would split Ba 5p.", "The remaining notes are on the crystal's structure and ground state.", "r²SCAN+U can choose the wrong magnetic order, or give one to a crystal that really has none.", "A U can give moments to a compound with one d electron that really has none, as it does the metal SrVO₃, and VO₂, whose ions really pair.", "With a U, an order of the d orbitals can distort a crystal far more than it really does."], "caution": "The crystal's structure or ground state is in some doubt; see the notes after the results.", "structure": {"cell": {"a": 4.873, "b": 4.88, "c": 7.641, "alpha": 88.59, "beta": 88.84, "gamma": 60.8}, "sites": [["Ba", "1a", 0, 0, 0], ["V", "1b", 0, 0, 0.5], ["P", "2i", 0.338, 0.3425, 0.2828], ["O", "2i", 0.076, 0.6697, 0.3374], ["O", "2i", 0.2672, 0.0876, 0.3641], ["O", "2i", 0.3368, 0.3238, 0.0853], ["O", "2i", 0.3401, 0.7173, 0.6549]], "relaxed_in": "r²SCAN+U (U = 1 eV on V)", "starting_structure": "a calculated one from the Alexandria database"}, "values": {"filled_shells": {"Ba 5p": {"electrons_per_atom": 6.0, "centre_eV": -11.15, "lower_mark_eV": -11.3, "upper_mark_eV": -10.4}, "V 3d": {"electrons_per_atom": 2.9, "centre_eV": -3.8, "lower_mark_eV": -7.9, "upper_mark_eV": -0.2}, "P 3p": {"electrons_per_atom": 1.0, "centre_eV": -5.92, "lower_mark_eV": -7.4, "upper_mark_eV": -3.1}, "O 2p": {"electrons_per_atom": 5.0, "centre_eV": -3.7, "lower_mark_eV": -7.4, "upper_mark_eV": -1.4}}, "shares_within_0.3_eV_of_the_valence_band_top_percent": {"V 3d": 58, "O 2p": 38, "Ba 5d": 1, "P 3p": 1, "the rest": 2}, "shares_within_0.3_eV_of_the_conduction_band_bottom_percent": {"V 3d": 78, "O 2p": 17, "P 3p": 2, "Ba 5d": 1, "the rest": 3}, "shares_of_the_highest_filled_state_percent": {"V 3d": 56, "O 2p": 41, "the rest": 3}, "shares_of_the_lowest_empty_state_percent": {"V 3d": 82, "O 2p": 12, "P 3p": 2, "Ba 5d": 1, "the rest": 3}, "other_spins_edge_below_the_valence_band_top_eV": 1.07, "other_spins_edge_above_the_conduction_band_bottom_eV": 0.8, "top_and_bottom_have_opposite_spins": false}, "ground_state": {"method": "r²SCAN+U", "program": "our DFT code", "energy_above_hull_meV_per_atom": 15, "magnetic_order": "ferromagnetic", "kind_of_order_is_decided_in_this_method": false}, "notes_on_the_results": {"notes": ["The highest energy at which Ba 5p holds most of the states is −11.04 eV, and the next band begins 1.50 eV above that.", "The remaining notes are on the crystal's structure and ground state.", "The crystal's relaxation began in space group P-3 with 12 atoms in the primitive cell, and didn't keep that symmetry.", "The crystal lies 15 meV per atom above another structure of this formula, one from OQMD in space group C2/m.", "The magnetic order is undecided, since the lowest states are too close to rank with confidence.", "The electrons with a U may settle in several states, and this is the lowest that a search found in this cell."]}, "run_times": {"this_property": ["Our DFT code, r²SCAN+U single point with density of states, 2 runs (12 atoms, 144 k-points, 1,352-point k-mesh for the density of states, spin-polarised): 41 to 85 s each on 16 vCPUs (AMD EPYC).", "Of these, the runs added for the analysis of the shells (methods run: r²SCAN+U) used 23 vCPU-minutes.", "Of these, the runs added for the analysis of the band edges (methods run: r²SCAN+U) used 11 vCPU-minutes.", "A calculation may also rest on runs that weren't added for it."]}}